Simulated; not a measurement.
{"formula": "Ti6PtBi", "space_group": "Pm-3", "property": "magnetic moments under pressure", "method": {"name": "r²SCAN, from cells of slightly less and more volume with the shape and atoms relaxed, at 0 K", "program": "dft", "known_error": "In our tests of r²SCAN on three strongly magnetic metals, the net moment's fall with pressure was within 12% of the measured one in two of them, but three times too small in YFe₂, and in 29 crystals whose d ln m/d ln V was 1 or more, another meta-GGA found no magnetic order in half, and typically differed by a factor of two in the rest."}, "notes": ["The values leave out spin–orbit coupling."], "caution": "The crystal's structure or ground state is in some doubt; see the notes after the results.", "structure": {"cell": {"a": 5.15}, "sites": [["Ti", "6f", 0.2372, 0, 0.5], ["Pt", "1a", 0, 0, 0], ["Bi", "1b", 0.5, 0.5, 0.5]], "relaxed_in": "r²SCAN", "starting_structure": "a calculated one from the Open Quantum Materials Database"}, "values": {"log_moment_slope_with_log_volume": 9.99, "hydrostatic_bulk_modulus_GPa": 135}, "ground_state": {"method": "r²SCAN", "program": "dft", "energy_above_hull_meV_per_atom": 22, "magnetic_order": "antiferromagnetic", "kind_of_order_is_decided_in_this_method": false}, "notes_on_the_results": {"notes": ["With 2% less and more volume (steps of 0.02 in ln V), and the shape and atoms relaxed, in the same magnetic order, the pressure changes by +2.82 and −2.58 GPa, which is a bulk modulus of 135 GPa.", "The integral of the spin density's size, which is 0.14 μB per atom, changes by −20.20% when squeezed and by +19.74% when stretched, so d ln m/d ln V is 9.99.", "The remaining notes are on the crystal's structure and ground state.", "The magnetic order is undecided, since the lowest states are too close to rank with confidence. Only some starts reach its moments, and DFT often gives such a metal moments that the real one lacks, so this one's may not be real."]}, "run_times": {"this_property": ["r²SCAN relaxation in a fixed cell, 6 runs (16 atoms, 320 k-points, spin-polarised): from 39 s (1 step) to 2.2 min (3 steps) on 16 vCPUs, summing to 8.0 min."]}}